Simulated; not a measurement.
{"material": "amorphous Ge₃₅Ga₁₀Si₈Te₄₇", "family": "chalcogenide glasses", "design": {"Ge": 35, "As": 0, "Sb": 0, "Si": 8, "Ga": 10, "chalcogens": {"Te": 100}}, "nominal_atomic_percent": {"Ge": 35, "Ga": 10, "Si": 8, "Te": 47.0}, "method": "A learned potential (a NEP fitted to r²SCAN-D3) cooled 16 melts of about 400 atoms from 1400 K at 0.5 K/ps in LAMMPS. The melts were cooled under 0.1 GPa, which was then released. The densities and neighbours are the potential's, at 300 K, over the 16 that stayed amorphous. The mean coordination counts an atom's neighbours, which lie within 1.18 times the sum of the covalent radii. The neighbours are counted in the same way. The rest are means over small cells, which the potential quenched faster. r²SCAN-D3 in the DFT code relaxed the atoms without spin, in a cell whose volume the potential had set, and HSE06 was run on the result. A gap lies between a cell's highest filled and lowest empty levels at Γ. The gap without tail states leaves about four orbitals per hundred atoms out of each band. The formation energy is from the elements' crystals, with no correction. The quench is many orders of magnitude faster than any real melt's, and the glass has no hydrogen or pores, so a deposited film may be denser or lighter. This composition may crystallise or unmix when it is really melted. In tests r²SCAN-D3 lowered the potential's resting cells by 20 to 75 meV/atom, so the potential's structures are approximate.", "check_against_measurements": {"summary": "This method's density was compared with 44 bulk chalcogenide glasses. It was 5% low on average and 12% low at worst, and a change between any two was off by 4.4% (root mean square). Between like glasses of one series it did no better than keeping the volume of an atom constant. The error follows the composition, for a reason that is unchecked. Ge–As–Se glasses with at most 25% Ge and at least 60% Se were 6 to 10% too light and GeS₂ 12%, while selenides with 33 to 40% Ge were within 2%, glasses with Ga within about 3%, and tellurides 0 to 5% too light. The number density is the same quantity over the known mean mass, so it has the same errors. No deposited film was compared, and nor was any gap, formation energy or coordination number.", "properties": {"density": {"bar": "met", "least_change_taken_as_resolved": "13%"}, "number density": {"bar": "met", "least_change_taken_as_resolved": "13%"}}}, "density_g_per_cm3": {"mean": 5.057, "standard_error": 0.01}, "atoms_per_nm3": {"mean": 32.191, "standard_error": 0.066}, "mean_coordination": {"mean": 3.205, "standard_error": 0.006}, "formation_energy_ev_per_atom": {"mean": 0.018, "standard_error": 0.004}, "r2scan_gap_ev": {"mean": 0.514, "standard_error": 0.051}, "r2scan_gap_without_tail_states_ev": {"mean": 1.109, "standard_error": 0.041}, "hse06_gap_ev": {"mean": 0.728, "standard_error": 0.071}, "hse06_gap_without_tail_states_ev": {"mean": 1.408, "standard_error": 0.042}, "each_glass_density_g_per_cm3": [5.073, 5.017, 4.953, 5.049, 5.056, 5.079, 5.099, 5.109, 5.086, 5.095, 5.048, 5.097, 5.055, 5.069, 5.039, 4.995], "neighbours": {"Ga": {"Ga": {"number": 0.016, "distance_angstrom": 2.492}, "Ge": {"number": 0.552, "distance_angstrom": 2.497}, "Si": {"number": 0.189, "distance_angstrom": 2.396}, "Te": {"number": 3.242, "distance_angstrom": 2.675}}, "Ge": {"Ga": {"number": 0.158, "distance_angstrom": 2.497}, "Ge": {"number": 1.329, "distance_angstrom": 2.527}, "Si": {"number": 0.292, "distance_angstrom": 2.427}, "Te": {"number": 1.958, "distance_angstrom": 2.734}}, "Si": {"Ga": {"number": 0.236, "distance_angstrom": 2.396}, "Ge": {"number": 1.277, "distance_angstrom": 2.427}, "Si": {"number": 0.477, "distance_angstrom": 2.365}, "Te": {"number": 2.004, "distance_angstrom": 2.551}}, "Te": {"Ga": {"number": 0.69, "distance_angstrom": 2.675}, "Ge": {"number": 1.458, "distance_angstrom": 2.734}, "Si": {"number": 0.341, "distance_angstrom": 2.551}, "Te": {"number": 0.016, "distance_angstrom": 3.028}}}, "small_cells": {"asked": 6, "relaxed": 6, "with_hse06": 6, "whose_relaxation_ended_early": 0, "with_crystalline_order": 0}, "run_times": ["a learned potential's quench at 0.5 K/ps in LAMMPS, 4 melts to a run, 4 runs (400 atoms): 7,460 to 10,237 s each on 4 vCPUs (AMD EPYC).", "a learned potential's quench of 6 small cells in LAMMPS (79 atoms): 319 s on 4 vCPUs (AMD EPYC).", "r²SCAN-D3 relaxation, 6 runs (79 to 81 atoms): 158 to 381 s each on 16 vCPUs (AMD EPYC).", "r²SCAN-D3 single point, 6 runs (79 to 81 atoms): 10 to 16 s each on 16 vCPUs (AMD EPYC, Intel Xeon).", "HSE06 single point, 6 runs (79 to 81 atoms): 21 to 51 s each on 16 vCPUs (AMD EPYC)."]}